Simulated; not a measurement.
{"formula": "Ta6VPd", "space_group": "I4/mmm", "property": "magnetic ground state among collinear orders", "method": {"name": "r²SCAN", "program": "dft", "known_error": "On metals of V to Ni other than oxides and halides in our tests, it told rightly whether a magnet has a net moment or is an antiferromagnet in 82 of 96, made strong magnets' net moments 14% too large on average, and gave moments to 13 of 22 that have no magnetic order. Its competing phases and elements may have used any of our builds. Put on one zero, their energies agreed within 0.13 meV per atom in nine of ten, but about one magnetic run in fifty ended in another state."}, "notes": ["The moments are spins alone, and a site's is that within a sphere whose radius is about 0.4 of its atom's shortest bond.", "The values with spin–orbit coupling rest on a further run, with no atom moved and the spins started along c. All the others leave it out.", "Plain r²SCAN's moments in the antiferromagnetic metals that we tested were about right where the measured ones are large, but 1 to 2 μB too high where those are about 2 μB or less. Plain r²SCAN also gives moments, small or large, to many metals that have no magnetic order."], "caution": "Some of these results are doubtful; see the notes after them.", "values": {"magnetic_order": "antiferromagnetic", "kind_of_order_is_decided_in_this_method": true, "net_moment_μB_per_formula_unit": 0.0, "site_moments_μB": {"V": [0.78, -0.78]}, "with_spin_orbit": {"sizes_of_spin_moments_μB": {"V": 0.84}}, "without_it_on_the_same_k_points": {"sizes_of_spin_moments_μB": {"V": 0.81}}, "list_of_orders": [{"order": "the ground state's order (spins opposed in all of the V–V pairs at 4.57 Å)", "energy_meV_per_magnetic_atom": -4.0}, {"order": "no moments", "energy_meV_per_magnetic_atom": 0}]}, "structure": {"cell": {"a": 4.584, "c": 12.991}, "sites": [["Ta", "4e", 0, 0, 0.2453], ["Ta", "8g", 0, 0.5, 0.1227], ["V", "2a", 0, 0, 0], ["Pd", "2b", 0, 0, 0.5]], "relaxed_in": "r²SCAN", "starting_structure": "a calculated one from the Alexandria database"}, "ground_state": {"method": "r²SCAN", "program": "dft", "energy_above_hull_meV_per_atom": 71}, "notes_on_the_results": {"notes": ["By their coarse meshes of k-points, the list's energies can be several meV off.", "Spins are opposed in all of the V–V pairs at 4.58 Å and in none at 6.48 Å. The spins form alternating (110) layers, 3.2 Å apart. Only some starts reach its moments, and DFT often gives such a metal moments that the real one lacks, so this one's may not be real.", "This is the lowest state found from seven collinear starts. The list's distances and energies, per V, are from rougher runs with fewer k-points, on the structure relaxed from parallel spins. With the two compared states relaxed and with the full k-points, this state lies 10.9 meV per V below the state without moments."]}}